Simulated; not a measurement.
{"formula": "Y2MoO3(SeO3)3", "space_group": "P-1", "property": "point defect", "of": {"defect": "O vacancy", "site": ["O", "2i", 0.0402, 0.1916, 0.393]}, "method": {"name": "r²SCAN supercell at one k-point, searched from several starting structures in PBEsol, corrected for its size, and set against HSE06's band edges", "program": "VASP 6.6.1, with our DFT code for the band edges and the permittivity, and pydefect 0.10.1 for the correction", "known_error": "Seven anion vacancies' levels were 0.6 eV from measured ones on average; formation energies were 0.5 eV off for Schottky and Frenkel pairs, nearly all in halides, and a like calculation of neutral oxygen vacancies was 0.8 eV off."}, "notes": ["In such a compound of Mo, HSE06's gap may be too wide as well as too narrow, and the levels' depths err with it. The edges' error also passes into the formation energies of charged states, and of those with a shallow or localised carrier.", "The remaining notes are on the crystal's structure and ground state.", "In a wide-gap oxide of Ti, V, Nb, Ta, Mo or W, the gap in r²SCAN is typically 0 to 15% below the measured edge of absorption, by our tests."], "caution": "Some of these results are doubtful; see the notes after them.", "values": {"host_band_gap_eV": 4.18, "stable_charges": [2, 1, 0], "further_charges_may_be_stable": true, "transition_levels": [{"charges": "+2/+1", "above_valence_band_eV": 1.7, "below_conduction_band_eV": 2.48}, {"charges": "+1/0", "above_valence_band_eV": 2.14, "below_conduction_band_eV": 2.05}], "formation_energy_with_fermi_level_at_valence_band_top_eV": {"+2": -1.94, "+1": -0.23, "0": 1.9}, "formation_energy_with_fermi_level_in_mid_gap_eV": 1.86, "growth_for_these_energies": {"favours_the_defect": "most", "chemical_potentials_from_elements_at_0_K_eV": {"O": -1.29}, "in_equilibrium_with": ["elemental Se", "solid Y₂MoO₄(SeO₃)₂ (structure by analogy)"]}, "opposite_growth": {"chemical_potentials_from_elements_at_0_K_eV": {"O": -1.1}, "in_equilibrium_with": ["O₂ gas at 1000 K and 1 bar"], "adds_to_formation_energy_eV": 0.19}, "unpaired_electrons": {"+2": 0, "+1": 1, "0": 0}, "capture_of_a_carrier": {"charge_before": 0, "captures": "hole", "zero_phonon_line_eV": 2.14, "relaxation_energy_eV": 0.86, "mean_phonon_energy_meV": 65, "huang_rhys_factor": 13.3, "classical_barrier_to_nonradiative_capture_eV": 0.47, "emission_peak_if_radiative_eV": 1.27, "emission_width_at_300_K_eV": 0.6}}, "structure": {"cell": {"a": 6.513, "b": 7.086, "c": 10.783, "alpha": 84.84, "beta": 73.19, "gamma": 86.46}, "sites": [["Y", "2i", 0.2027, 0.1825, 0.1686], ["Y", "2i", 0.2676, 0.3608, 0.4909], ["Mo", "2i", 0.2782, 0.1077, 0.7946], ["Se", "2i", 0.2026, 0.6604, 0.2167], ["Se", "2i", 0.2123, 0.8599, 0.5064], ["Se", "2i", 0.3424, 0.6368, 0.8578], ["O", "2i", 0.0402, 0.1916, 0.393], ["O", "2i", 0.0593, 0.8723, 0.1959], ["O", "2i", 0.0816, 0.6001, 0.3816], ["O", "2i", 0.1, 0.4996, 0.149], ["O", "2i", 0.1775, 0.8287, 0.8208], ["O", "2i", 0.2133, 0.1665, 0.9549], ["O", "2i", 0.2817, 0.0381, 0.5831], ["O", "2i", 0.3062, 0.3255, 0.7011], ["O", "2i", 0.3585, 0.662, 0.5403], ["O", "2i", 0.4269, 0.3453, 0.2706], ["O", "2i", 0.4499, 0.7282, 0.9617], ["O", "2i", 0.4533, 0.9752, 0.2323]], "relaxed_in": "r²SCAN", "starting_structure": "a measured one from the Crystallography Open Database"}, "ground_state": {"method": "r²SCAN", "program": "our DFT code", "energy_above_hull_meV_per_atom": 0, "magnetic_order": "none"}, "notes_on_the_results": {"notes": ["Charges from +2 to 0 were calculated, in a supercell of 108 atoms whose images lie 9.9 Å apart. There, at one mean-value k-point, away from Γ, VASP relaxed seven defect structures with PBEsol, and then, with r²SCAN, the best at each charge that the defect held. A relaxation stops, often at its first step in the second functional, once it is predicted to gain under 4 meV more in the first or 8 meV in the second, and that gain is counted. One that runs out of steps may have up to 50 meV left. The size correction (after Kumagai and Oba) uses a static permittivity of 9.2 to 13.0 by axis. Of three sites it is on the one that is lowest at a charge of +2, by 0.02 and 0.04 eV in PBEsol. Its other charges were started only there, and on another site its levels may differ. Of the twelve sites that O has, only three were calculated.", "Aligned by the mean electrostatic potential, HSE06's valence-band top lies 0.60 eV below r²SCAN's, and its conduction-band bottom 0.36 eV above r²SCAN's, whose gap is 3.22 eV with the supercell's settings. Unless it is said below, a deep level stays put while those edges move, so its depth changes by that edge's shift.", "At a charge of +2, its nearest Se (at first 1.73 Å away) moves about 0.4 Å outwards. At a charge of +1, with one unpaired electron and 70% of the atoms' spin on one Se and one O, its nearest Se (at first 1.73 Å away) moves about 0.05 Å inwards. At a charge of 0, its nearest Se (at first 1.73 Å away) moves about 0.15 Å inwards.", "At a charge of 0 the defect can capture a hole from the valence-band top, which frees 2.14 eV. The atoms then move, by 2.8 amu^½ Å in mass-weighted distance, and give 0.86 eV to phonons, so the emission peaks at 1.27 eV. Of that relaxation, 0.26 eV is the correction for the cell's size, mostly for the ions' polarisation beyond it. The motion and its forces are only those within the cell. By the forces that set off that motion, the phonons' mean energy is 65 meV, and so the Huang–Rhys factor is 13. That makes the band 0.56 eV wide at half its height in the cold, and 0.60 eV at 300 K. The two states' parabolas cross 0.47 eV up, which is the classical barrier to capture without light. Any error in HSE06's gap passes into these energies. Stiff modes rule the phonons' mean energy, so the Huang–Rhys factor is a lower bound. The hole is taken from its band's edge, though by this method it first traps itself in this crystal, by 0.62 eV, which would lower the zero-phonon line by as much. In our tests in GaN, this method's emission peaks were 0.15 to 0.9 eV too low.", "No run was made at a negative charge, since the search stops where PBEsol shows no level of the defect's own for more electrons, so such a state isn't ruled out.", "O₂ is taken as no richer than at 1000 K and 1 bar, and all else is at 0 K. With the Fermi level less than 0.97 eV above the valence-band top its energy is below zero, so it would form until it had pushed the Fermi level back."]}, "run_times": {"this_property": ["Our DFT code, r²SCAN single point (36 atoms, 24 k-points): 10 s on 16 vCPUs (AMD EPYC).", "Our DFT code, HSE06 single point with band energies (36 atoms, 12 k-points, bands at 3 k-points): 4.8 min on 16 vCPUs (AMD EPYC).", "Our DFT code, r²SCAN single point with band energies (36 atoms, 48 k-points, bands at 4 k-points): 17 s on 16 vCPUs (AMD EPYC).", "Our DFT code, r²SCAN DFPT Γ-point phonons, permittivity and Born charges with their ground state (36 atoms, 24 k-points, further k-points of its own for the field's response): 2.1 min on 16 vCPUs (AMD EPYC).", "pydefect, finite-size charge corrections, 10 runs: 2 to 3 s each on 4 vCPUs, summing to 22 s.", "Its runs, timed or not, include those on the perfect crystal, and any on an element, but not those behind its hull of competing phases."]}}